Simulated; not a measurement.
{"formula": "Cs4As2O5", "space_group": "Cm", "property": "Bader charges", "method": {"name": "r²SCAN+rVV10, with Bader's analysis of the density", "program": "our DFT code", "known_error": "In our tests on over 100 crystals, our DFT code's and VASP's mean charges of an element differed by 0.01 e in the median, and by about 0.3 e at most, in perchlorates, where our DFT code's match a calculation with all the electrons."}, "notes": ["A Bader charge is not an oxidation state: in a salt it's usually smaller, and in an alloy it also counts how the atoms share the space.", "Our own script averages the atoms' charges, and gives any maximum of the density on a bond between two like atoms of a non-metal or metalloid to those atoms.", "The remaining notes are on the crystal's structure and ground state.", "The gap in r²SCAN+rVV10 is typically 20 to 30% too narrow, by our tests."], "values": {"mean_charges_e": {"Cs": 0.84, "As": 1.6, "O": -1.31}, "mean_basin_volumes_Å3": {"Cs": 34.8, "As": 22.6, "O": 16.9}}, "structure": {"cell": {"a": 10.328, "b": 6.735, "c": 7.855, "beta": 100.49}, "sites": [["Cs", "2a", 0, 0, 0], ["Cs", "2a", 0.0038, 0, 0.5076], ["Cs", "2a", 0.33, 0, 0.3359], ["Cs", "2a", 0.6654, 0, 0.6632], ["As", "2a", 0.3665, 0, 0.8376], ["As", "2a", 0.6473, 0, 0.1855], ["O", "2a", 0.5376, 0, 0.9723], ["O", "4b", 0.092, 0.2979, 0.2885], ["O", "4b", 0.3847, 0.2008, 0.707]], "relaxed_in": "r²SCAN+rVV10", "starting_structure": "a calculated one from the Alexandria database"}, "ground_state": {"method": "r²SCAN+rVV10", "program": "our DFT code", "energy_above_hull_meV_per_atom": 46, "magnetic_order": "none"}, "run_times": {"this_property": ["Our DFT code, r²SCAN+rVV10 single point with Bader charges (11 atoms, 144 k-points): 10 s on 16 vCPUs (AMD EPYC)."]}}